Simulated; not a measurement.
{"formula": "NiF4", "space_group": "C2/m", "property": "band gap", "method": {"name": "HSE06, without phonons or spin–orbit coupling", "program": "dft", "known_error": "In our tests on 44 magnetic insulators of 3d metals, HSE06 missed the measured gap, mostly an edge of absorption, by 0.7 eV on average, and was usually too wide."}, "notes": ["The least direct gap is taken within one spin.", "Excitations within a partly filled d shell can absorb light far below this gap.", "Coordinates of k are in the reciprocal axes of the conventional cell.", "The remaining notes are on the crystal's structure and ground state.", "r²SCAN+U+rVV10 can choose the wrong magnetic order, or give one to a crystal that really has none."], "caution": "The crystal's structure or ground state is in some doubt; see the notes after the results.", "structure": {"cell": {"a": 5.3, "b": 3.057, "c": 7.712, "beta": 98.38}, "sites": [["Ni", "2a", 0, 0, 0], ["F", "4i", 0.3063, 0, 0.873], ["F", "4i", 0.4612, 0, 0.5832]], "relaxed_in": "r²SCAN+U+rVV10 (U = 2.4 eV on Ni)", "starting_structure": "a calculated one from the Alexandria database"}, "values": {"band_gap_eV": 5.29, "gap_type": "between opposite spins", "valence_top_at": "Γ", "conduction_bottom_at": "zone-boundary point k = (0, 0, 0.5)", "least_direct_gap_eV": 5.32, "least_direct_gap_at": "zone-boundary point k = (0, 0, 0.5)", "sizes_of_the_largest_moments_within_atomic_spheres_μB": {"Ni": 1.76}}, "ground_state": {"method": "r²SCAN+U+rVV10", "program": "dft", "energy_above_hull_meV_per_atom": 140, "band_gap_eV": 3.82, "magnetic_order": "ferromagnetic", "kind_of_order_is_decided_in_this_method": false}, "notes_on_the_results": {"notes": ["The valence top is in the minority spin, and the conduction bottom in the other.", "The remaining notes are on the crystal's structure and ground state.", "Another structure of this formula, one built by analogy in space group I4_1md, lies 77 meV per atom below the crystal.", "The magnetic order is undecided, since the lowest states are too close to rank with confidence."]}, "run_times": {"this_property": ["HSE06 single point with band energies (5 atoms, 72 k-points, bands at 1 k-point, spin-polarised): 9 s on 16 vCPUs (AMD EPYC)."]}}